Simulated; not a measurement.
{"material": "amorphous Zr₅₄Hf₃₈Ba₈ oxynitride with 25% N", "nominal_atomic_percent": {"Ba": 2.96, "Hf": 14.04, "N": 15.76, "O": 47.29, "Zr": 19.95}, "how_its_cells_were_made": "The learned potential PET-MAD-S 1.6 cooled 6 melts of about 101 atoms (starting temperature 4300 to 4500 K) at 94 to 290 K/ps, with its pressure corrected to DFT's, to 45% of their starting temperature, and then to 300 K in a few ps. VASP, in r²SCAN+rVV10 without spin, then relaxed each glass's atoms and volume at 0 K. Springs kept the hot anions from pairing. So fast a quench leaves more disorder than a real glass has, and the composition may really crystallise or unmix.", "cell": "Number 5 of 6. One cell's values scatter about the glass's.", "atoms_in_the_cell": {"Ba": 3, "Hf": 14, "N": 16, "O": 47, "Zr": 20}, "structure": {"method": "A learned potential's quench, last relaxed in r²SCAN+rVV10 by our DFT code.", "cubic_cell_side_angstrom": 11.066, "positions_angstrom": {"Ba": [[10.43, 7.24, 3.35], [9.04, 7.17, 7.21], [0.82, 3.64, 0.97]], "Hf": [[2.31, 5.2, 8.55], [5.28, 5.17, 5.66], [10.33, 10.52, 1.44], [3.43, 2.71, 6.68], [0.59, 4.57, 5.23], [6.71, 2.66, 7.92], [0.63, 7.52, 0.17], [2.24, 8.67, 8.77], [3.91, 0.09, 3.39], [8.47, 4.15, 5.19], [1.99, 10.39, 6.04], [8.98, 2.04, 2.86], [2.21, 11.05, 0.68], [9.61, 0.86, 5.75]], "N": [[5.54, 3.08, 6.18], [10.04, 2.71, 4.88], [3.67, 9.33, 7.08], [3.02, 9.3, 4.31], [4.14, 5.13, 9.68], [1.1, 9.32, 1.55], [0.31, 0.18, 10.6], [2.96, 7.94, 10.6], [5.76, 10.61, 4.1], [8.44, 0.63, 1.37], [7.28, 2.98, 3.65], [6.68, 9.66, 0.88], [9.86, 5.54, 5.22], [0.34, 8.09, 9.25], [3.82, 10.04, 1.57], [8.33, 0.44, 4.27]], "O": [[4.84, 1.95, 8.54], [10.87, 1.15, 2.52], [10.35, 6.21, 0.86], [4.65, 7.15, 5.25], [3.85, 4.03, 1.03], [2.74, 0.88, 7.43], [1.63, 2.89, 5.83], [9.4, 9.42, 2.83], [1.89, 6.64, 1.71], [7.95, 6.99, 1.63], [9.84, 8.92, 0.15], [1.09, 3.74, 3.44], [2.63, 6.98, 7.75], [7.09, 8.85, 6.69], [1.04, 8.61, 6.13], [5.83, 10.32, 9.49], [2.51, 3.16, 8.56], [0.39, 0.23, 5.19], [9.49, 10.47, 7.34], [8.32, 4.02, 7.3], [0.44, 4.9, 7.54], [7.86, 1.49, 6.66], [2.35, 1.13, 2.35], [2.59, 1.81, 10.69], [10.82, 1.93, 8.13], [9.39, 3.75, 1.86], [5.86, 7.53, 10.34], [6.19, 5.91, 7.33], [5.81, 0.04, 6.72], [2.95, 0.94, 4.98], [4.86, 1.9, 3.47], [7.57, 1.17, 9.18], [3.19, 10.43, 9.86], [1.58, 5.59, 10.38], [4.6, 7.23, 1.81], [6.76, 8.25, 3.82], [8.07, 6.29, 9.92], [1.58, 6.23, 4.66], [6.44, 3.81, 9.58], [9.76, 4.01, 10.18], [4.95, 4.93, 3.56], [3.41, 4.79, 6.57], [1.07, 10.39, 8.13], [6.71, 4.87, 1.42], [8.33, 9.25, 9.25], [5.62, 2.0, 0.54], [7.09, 5.64, 4.69]], "Zr": [[3.46, 6.05, 0.43], [7.54, 10.51, 7.83], [7.84, 8.17, 11.01], [4.74, 9.14, 10.96], [5.54, 3.4, 2.35], [10.07, 3.73, 8.31], [7.48, 10.0, 2.92], [5.5, 9.07, 5.5], [4.29, 3.09, 10.27], [6.3, 6.49, 2.88], [1.41, 1.22, 9.02], [6.47, 1.42, 4.86], [2.64, 7.46, 5.75], [8.68, 5.1, 0.59], [1.18, 1.82, 4.01], [4.4, 10.92, 8.16], [2.8, 8.41, 2.41], [6.96, 0.58, 11.06], [6.12, 5.79, 9.25], [10.4, 9.85, 9.26]]}}, "density": {"method": "The volume that VASP's r²SCAN+rVV10 gave after the learned potential's quench.", "known_error": "It was 4% from the measured density (root mean square) in 45 oxide glasses and dense films.", "g_per_cm3": 7.0}, "thermal_conductivity": {"method": "Calculated by the harmonic theory of Allen and Feldman, in r²SCAN+rVV10 without spin, by our plane-wave PAW DFT code. That relaxed the cell's atoms again at its volume, to 0.003 eV/Å, and found its force constants by perturbation theory, at 500 eV and Γ. They were interpolated to 4×4×4 wavevectors, with the long-ranged forces of the Born charges. A mode's diffusivity sums its couplings to the others by the heat flux, and we gave that sum's delta function a Gaussian's standard deviation of 1.1 meV, which is four spacings of the lower half of the modes. The modes have Bose–Einstein statistics, and the structure is frozen at every temperature. Anharmonicity, the long free paths of sound waves, any electrons' heat and a film's interfaces are left out.", "known_error": "It usually reads low, and it failed its check on films. For about 55 bulk oxide glasses at room temperature, it gave a median 0.8 of the measured value, and 0.65 to 1.1 for eight in ten. About a quarter of those were measured as diffusivities, which we multiplied by our own heat capacities. For 19 oxide and nitride films the median was 0.8 too, but that range was 0.5 to 1.6, and it predicted the changes between one laboratory's films no better than assuming none. In–Zn and In–Ga–Zn oxides read 0.45 to 0.75, and no oxide of Hf or Zr could be checked. Other temperatures are nearly unchecked, and the cold values can be much lower still, as Si₃N₄'s was at 100 K.", "at_300_k_w_per_m_k": 0.779, "along_x_y_and_z_at_300_k_w_per_m_k": [0.766, 0.816, 0.754], "by_temperature_w_per_m_k": {"100 K": 0.383, "150 K": 0.532, "200 K": 0.643, "250 K": 0.722, "300 K": 0.779, "400 K": 0.848, "500 K": 0.886, "600 K": 0.909}}, "dielectric_response": {"method": "Perturbation theory in r²SCAN+rVV10 by our DFT code, on a shifted 2×2×2 mesh, with the ions' part from the harmonic modes at Γ. One soft mode can dominate that part in a cell.", "known_error": "These weren't themselves checked against measurements. In 356 oxide cells both constants were a median 2% above those of a method in VASP, whose static constant erred by about 25% against measured oxides. That one was 1.6 to 1.8 times too high for five of nine films with much La or Zr, and only 0.4 to 0.6 of the four highest measured constants, those of Nb₂O₅, SrTa₂O₆, LaLuO₃ and a bismuth borate.", "electronic_dielectric_constant": 5.14, "static_dielectric_constant": 25.3, "mean_born_charges_e": {"Ba": 2.96, "Hf": 4.89, "N": -3.19, "O": -2.66, "Zr": 4.94}}, "notes_on_the_results": {"remarks": ["1 of the 6 melts showed Bragg peaks at first, and ended amorphous only when cooled again, faster."]}, "run_times": ["r²SCAN+rVV10 relaxation, perturbation theory with a field and Allen–Feldman sums in our DFT code (100 atoms): 729 s on 16 vCPUs (AMD EPYC)."]}